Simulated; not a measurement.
{"formula": "KBaPS4", "space_group": "Pnma", "property": "orbital make-up of the electronic states", "method": {"name": "r²SCAN+rVV10, with Löwdin's projections of the states", "program": "our DFT code", "known_error": "In our tests on 61 crystals, our DFT code and VASP agreed within 0.05 eV on a centre and 1 point on a share nine times in ten, but another choice of orbitals often changes a share by 10 to 60% of itself, and typically moves a centre by 0.1 eV, or by 0.3 for an early metal's d and 0.7 for a metal's p."}, "notes": ["Our DFT code projects the states on free atoms' orbitals, made orthogonal by Löwdin's method, and our own script averages over energy, so counts and shares are approximate.", "A shell's centre is the mean energy of the middle 80% of its filled states, over all its element's atoms, and its marks are the means around their 10% and 90% points. Its count includes its share of the bonds, so a formally empty shell has one too.", "Energies are from the valence-band top, and states are counted down to −17 eV. A shell may have gaps between its marks, so its centre is a mean and needn't be a level. Weight in a distant band can pull a mark far out, and the centre too.", "The shares of the highest filled and the lowest empty state are means over any states that are degenerate with them. Those within 0.3 eV can differ, since a flatter band nearby can outweigh that state.", "The empty d shell of Ba is projected on for the shares, and not for the counts.", "The d shell of Ba is wide enough to take in part of the neighbours' states, so its weight in the filled states can be too high.", "These states are calculated without spin–orbit coupling, which would split Ba 5p.", "The remaining notes are on the crystal's structure and ground state.", "The gap in r²SCAN+rVV10 is typically 20 to 30% too narrow, by our tests."], "caution": "Some of these results are doubtful; see the notes after them.", "values": {"filled_shells": {"K 3p": {"electrons_per_atom": 6.0, "centre_eV": -13.31, "lower_mark_eV": -13.4, "upper_mark_eV": -13.1}, "Ba 5p": {"electrons_per_atom": 6.0, "centre_eV": -11.9, "lower_mark_eV": -12.8, "upper_mark_eV": -11.4}, "P 3p": {"electrons_per_atom": 2.8, "centre_eV": null, "lower_mark_eV": null, "upper_mark_eV": -4.4}, "S 3p": {"electrons_per_atom": 4.9, "centre_eV": -2.08, "lower_mark_eV": -5.5, "upper_mark_eV": -0.6}}, "shares_within_0.3_eV_of_the_valence_band_top_percent": {"S 3p": 97, "Ba 5d": 2, "the rest": 2}, "shares_within_0.3_eV_of_the_conduction_band_bottom_percent": {"S 3p": 40, "Ba 5d": 9, "P 3p": 1, "the rest": 50}, "shares_of_the_highest_filled_state_percent": {"S 3p": 98, "Ba 5d": 1, "the rest": 1}, "shares_of_the_lowest_empty_state_percent": {"S 3p": 40, "Ba 5d": 8, "the rest": 52}}, "structure": {"cell": {"a": 11.662, "b": 6.667, "c": 9.852}, "sites": [["K", "4c", 0.1107, 0.25, 0.1674], ["Ba", "4c", 0.1449, 0.25, 0.6133], ["P", "4c", 0.3188, 0.25, 0.8973], ["S", "4c", 0.4155, 0.25, 0.0719], ["S", "4c", 0.4157, 0.25, 0.7238], ["S", "8d", 0.2168, 0.002, 0.8927]], "relaxed_in": "r²SCAN+rVV10", "starting_structure": "a measured one from the Crystallography Open Database"}, "ground_state": {"method": "r²SCAN+rVV10", "program": "our DFT code", "energy_above_hull_meV_per_atom": 0, "magnetic_order": "none"}, "notes_on_the_results": {"notes": ["Part of P 3p lies far down, among the s bands, which pull its lower mark down to −12.9 eV, and can pull its centre too, which comes out at −7.65 eV, so neither is given as a value.", "The highest energy at which K 3p holds most of the states is −13.24 eV, and the next band begins 0.15 eV above that. The highest energy at which Ba 5p holds most of the states is −11.29 eV, and the next band begins 3.10 eV above that.", "The rest of the states lies in shells that aren't named, such as most elements' outer s, or in no orbital, as between the atoms. At the conduction-band bottom it is so large that the named shells are a poor description. Most metals' empty p shells aren't projected on, so their neighbours' counts and shares take in part of that weight."]}, "run_times": {"this_property": ["Our DFT code, r²SCAN+rVV10 single point with density of states, 2 runs (28 atoms, 36 k-points, 270-point k-mesh for the density of states): 54 to 59 s each on 16 vCPUs (AMD EPYC).", "Of these, the runs added for the analysis of the shells (methods run: r²SCAN+rVV10) used 14 vCPU-minutes.", "Of these, the runs added for the analysis of the band edges (methods run: r²SCAN+rVV10) used 16 vCPU-minutes.", "A calculation may also rest on runs that weren't added for it."]}}